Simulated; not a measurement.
{"formula": "BaMgF4", "space_group": "Cmc2_1", "property": "the volume at which its energy is least, and the bulk modulus", "method": {"name": "AFQMC on the volume, starting from the crystal as relaxed in r²SCAN", "program": "Our DFT code; VASP 6.6.1", "by_quantity": ["bulk modulus: AFQMC, under hydrostatic pressure; in a supercell of 12 atoms, carried to the infinite crystal by the RPA", "volume: AFQMC; in a supercell of 12 atoms, carried to the infinite crystal by the RPA"], "in_general": "Auxiliary-field quantum Monte Carlo (AFQMC), without a constraint, in a supercell of up to 168 electrons, carried to the infinite crystal by Hartree–Fock and the random-phase approximation (RPA). It takes three volumes, without vibrations. For twelve simple crystals its volumes lay 0.9% above the measurements in Goldzak et al. (2022) on average, and r²SCAN's 1.2%. Its bulk moduli missed by 2% (at most 8%), and r²SCAN's by 3%. Our DFT code does the random walk, with harder atomic datasets than a ground state's, at their own cutoff. VASP gives Hartree–Fock and the RPA. Our own scripts choose the supercells, extrapolate in the basis and the k-mesh, and add the parts.", "caveats": ["Our DFT code calculated the energy by auxiliary-field quantum Monte Carlo (AFQMC) at 13.10, 14.48 and 16.00 Å³ per atom, in a supercell of 12 atoms at one k-point, with a basis made from PBEsol's orbitals. VASP carried it to the infinite crystal by the random-phase approximation (RPA) on Hartree–Fock orbitals. The cell's shape changes as it does under a slight pressure in r²SCAN. At each volume, r²SCAN relaxed the atoms.", "The errors are judged from the walk's noise, and from our tests on other crystals against measurements and in larger supercells."]}, "notes": ["Our DFT code calculated the energy by auxiliary-field quantum Monte Carlo (AFQMC) at 13.10, 14.48 and 16.00 Å³ per atom, in a supercell of 12 atoms at one k-point, with a basis made from PBEsol's orbitals. VASP carried it to the infinite crystal by the random-phase approximation (RPA) on Hartree–Fock orbitals. The cell's shape changes as it does under a slight pressure in r²SCAN. At each volume, r²SCAN relaxed the atoms.", "The errors are judged from the walk's noise, and from our tests on other crystals against measurements and in larger supercells. The curve's shape is r²SCAN's: the volume takes only its slope from AFQMC, and the bulk modulus its curvature too."], "structure": {"cell": {"a": 4.126, "b": 14.478, "c": 5.817}, "sites": [["Ba", "4a", 0, 0.1479, 0], ["Mg", "4a", 0, 0.4141, 0.0365], ["F", "4a", 0, 0.079, 0.5452], ["F", "4a", 0, 0.3039, 0.2337], ["F", "4a", 0, 0.333, 0.7719], ["F", "4a", 0, 0.4754, 0.3462]], "relaxed_in": "r²SCAN", "starting_structure": "a measured one from the Crystallography Open Database"}, "values": {"volume_by_AFQMC_in_Å³_per_atom": 14.44, "correction_by_AFQMC_to_the_volume_in_%": -0.3, "bulk_modulus_by_AFQMC_in_GPa": 57}, "notes_on_the_results": {"notes": ["Volume by AFQMC: 14.44 ± 0.25 Å³ per atom, with the atoms at rest, which is 0.3% smaller than r²SCAN's 14.48. The difference is no more than the error, so it doesn't settle which volume is the larger.", "Bulk modulus by AFQMC: 57 ± 5 GPa, at that volume. On the same path r²SCAN gives 55 GPa, at its own volume.", "From the smallest volume to the largest, AFQMC's energy changes by 2 meV per atom, and r²SCAN's by 0. Of AFQMC's, Hartree–Fock gives −47, the RPA's correlation 46 and the walk 3.", "Found in the same way, and set against r²SCAN's, the volume with Hartree–Fock alone is about 5% larger, and with the RPA on Hartree–Fock orbitals it is about the same."], "on_the_method": {"uncertainty_of_the_calculation": {"bulk modulus": "5.0 GPa", "volume": "0.25 Å³ per atom"}}}, "run_times": {"this_calculation": ["Our DFT code, PBEsol ground state (12 atoms, 24 k-points): 9 s on 4 vCPUs (AMD EPYC).", "Our DFT code, r²SCAN relaxation in a fixed cell, 6 runs (12 atoms, 216 k-points): from 10 s (1 step) to 51 s (6 steps) on 16 vCPUs, summing to 3.3 min.", "Our DFT code, free-projection AFQMC energy with its PBEsol orbitals, 3 runs (12 atoms, 1 k-point, 76 correlated electrons, 247 orbitals): from 8.2 min (statistical error of 0.8 meV per atom) to 14 min (statistical error of 0.7 meV per atom) on 32 vCPUs, summing to 33 min."]}}